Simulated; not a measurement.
{"formula": "NaLaSe2", "space_group": "R-3m", "property": "shifts of the vibrations at Γ with pressure", "method": {"name": "harmonic modes at Γ, from force constants by displacements in r²SCAN+rVV10, in cells with 2% less and more volume, with the shape and atoms relaxed", "program": "The DFT code, with our own scripts for the modes and their slopes", "known_error": "In our tests on 14 insulators without moments, half of 62 measured slopes, all under 10 cm⁻¹ per GPa, were met within 0.4, and nine in ten within 1.1."}, "notes": ["A Grüneisen parameter is −d ln ν/d ln V, and a slope is that times the frequency over the bulk modulus, both at zero pressure and 0 K.", "In our tests, two codes' Grüneisen parameters differed by up to 0.15 for lines above 170 cm⁻¹, and mostly by up to 0.4 for those from 90 to 150, and none under 90 was compared. For a line near 90 cm⁻¹ that pressure softens fast, they were −5.9 and −4.4.", "Polar modes are taken at their transverse frequencies.", "The remaining notes are on the crystal's structure and ground state.", "The gap in r²SCAN+rVV10 is typically 20 to 30% too narrow, by our tests."], "structure": {"cell": {"a": 4.351, "c": 20.517}, "sites": [["Na", "3a", 0, 0, 0], ["La", "3b", 0, 0, 0.5], ["Se", "6c", 0, 0, 0.2474]], "relaxed_in": "r²SCAN+rVV10", "starting_structure": "a calculated one from the Materials Project"}, "values": {"highest_mode_slope_cm-1_per_GPa": 4.4, "highest_mode_gruneisen_parameter": 0.88, "least_gruneisen_parameter_of_modes_from_50_cm-1": 0.88, "modes": [{"frequency_cm-1": 111, "symmetry": "Eu", "allowed_in": "infrared", "gruneisen_parameter": 2.2, "slope_cm-1_per_GPa": 6.6, "kinetic_energy_and_motion": "Na 51%, La 39%"}, {"frequency_cm-1": 122, "symmetry": "Eg", "allowed_in": "Raman", "gruneisen_parameter": 1.3, "slope_cm-1_per_GPa": 4.3, "kinetic_energy_and_motion": "Se 100%"}, {"frequency_cm-1": 137, "symmetry": "Eu", "allowed_in": "infrared", "gruneisen_parameter": 2.6, "slope_cm-1_per_GPa": 9.8, "kinetic_energy_and_motion": "Na 42%, Se 41%, La 17%; stretches Na–Se and La–Se"}, {"frequency_cm-1": 143, "symmetry": "A2u", "allowed_in": "infrared", "gruneisen_parameter": 2.3, "slope_cm-1_per_GPa": 8.8, "kinetic_energy_and_motion": "Na 47%, Se 38%; stretches Na–Se"}, {"frequency_cm-1": 151, "symmetry": "A1g", "allowed_in": "Raman", "gruneisen_parameter": 0.9, "slope_cm-1_per_GPa": 3.5, "kinetic_energy_and_motion": "Se 100%"}, {"frequency_cm-1": 184, "symmetry": "A2u", "allowed_in": "infrared", "gruneisen_parameter": 0.88, "slope_cm-1_per_GPa": 4.4, "kinetic_energy_and_motion": "Na 46%, La 42%"}], "bulk_modulus_GPa": 37, "percent_change_of_axes_for_1_percent_of_volume": {"a": 0.23, "c": 0.55}}, "ground_state": {"method": "r²SCAN+rVV10", "program": "dft", "energy_above_hull_meV_per_atom": 0, "magnetic_order": "none"}, "notes_on_the_results": {"notes": ["A separate calculation of its harmonic spectrum, by frozen waves, found no imaginary mode at its own wavevectors."]}, "run_times": {"this_property": ["r²SCAN+rVV10 relaxation in a fixed cell, 5 runs (4 atoms, 392 k-points): from 8 s (1 step) to 13 s (3 steps) on 4 vCPUs (AMD EPYC), summing to 52 s.", "r²SCAN+rVV10 finite-difference Γ-point phonons with their ground state, 3 runs (4 atoms, 196 k-points): 8 to 20 s each on 16 vCPUs, summing to 36 s.", "Together these used 13 vCPU-minutes."]}}